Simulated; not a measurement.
{"formula": "NiS2", "space_group": "Pa-3", "property": "relaxed structure and ground state", "method": {"name": "r²SCAN+D3", "program": "dft", "in_general": "The crystal is relaxed with density functional theory in a plane-wave PAW code, using r²SCAN+D3, with spin. That is r²SCAN, a meta-GGA functional, with the D3(BJ) correction for dispersion forces. DFT starts from a learned potential's guess (PET-MAD or PET-OMat) where that lies near the starting structure, and from the starting structure too where the guess goes far. A few collinear magnetic orders are tried wherever a moment survives, and the relaxation keeps the starting symmetry unless such an order lowers it. All this is at 0 K, for perfectly ordered crystals, without zero-point energy, spin–orbit coupling or a Hubbard U. D3 adds an attraction between pairs of atoms, whose strength goes by their elements and their numbers of neighbours. It is used with Becke–Johnson damping and without its three-body term. D4 has one, but its pair terms differ too, since they depend on charges and have other fitted numbers. In the binding between layers, chains or molecules, that difference outweighed the triples in about half of 38 crystals that we compared. For some elements the pairs' strength can change abruptly with the number of neighbours, which put steps of up to 75 meV per atom in the energies of their measured crystals as we scaled the cells. Such steps turned up with Cr, Mn, Fe, Co, Ni, Ge, Mo, Tc, Ru, Pd, In, Sn, W, Re, Tl and Pb, though seldom with some of them."}, "notes": ["The dispersion term of r²SCAN+D3 can change abruptly with an atom's number of neighbours. As we scaled measured crystals' cells, this put steps of up to 15 meV per atom in the energies of some with Ni. We didn't check this crystal or its elements' references for such a step. One could make its cell and energy wrong."], "structure": {"cell": {"a": 5.653}, "sites": [["Ni", "4a", 0, 0, 0], ["S", "8c", 0.3944, 0.3944, 0.3944]], "relaxed_in": "r²SCAN+D3", "starting_structure": "a measured one from the Crystallography Open Database", "before_relaxation": {"space_group": "Pa-3", "cell": {"a": 5.686}, "sites": [["Ni", "4a", 0, 0, 0], ["S", "8c", 0.3948, 0.3948, 0.3948]]}}, "values": {"volume_Å3_per_atom": 15.05, "density_g_per_cm3": 4.52, "formation_energy_eV_per_atom": -0.462, "band_gap_eV": 0.54, "least_direct_gap_eV": 0.89, "magnetic_order": "antiferromagnetic", "net_spin_moment_μB_per_formula_unit": 0.0, "largest_atomic_spin_moment_μB": 1.27}, "measured": ["Measured at 295 K: a = 5.686 Å (Zeitschrift für Kristallographie 186, 213, 1989; COD 9008392). The relaxed volume is 1.7% smaller. In the measured cell, the relaxed fractional coordinates put every atom within 0.01 Å of its measured place."], "notes_on_the_results": {"notes": ["Relaxed NiS₂: space group Pa-3, 12 atoms in the primitive cell, 15.05 Å³ per atom, 4.52 g/cm³", "Neighbours: Ni has 6 S at 2.38 Å [NiS₆ octahedron, angles 86 to 94°]. S has 1 S at 2.07 Å and 3 Ni at 2.38 Å. The shortest Ni–Ni distance is 4.00 Å.", "Formation energy: −0.462 eV per atom, from ferromagnetic fcc Ni (space group Fm-3m) and orthorhombic S₈ (space group Fddd).", "Magnetism: antiferromagnetic, with no net moment. Spins are opposed in 2/3 of the Ni–Ni pairs at 4.00 Å and in 1/3 at 5.65 Å. The moments within atomic spheres, whose radii are about 0.4 of each atom's shortest bond and so grow with it, are Ni ±1.27, S ±0.05 μB.", "This is the lowest state found from eight collinear starts. On the structure relaxed from parallel spins, rougher runs with fewer k-points give the states these energies in meV per Ni, by the share of Ni–Ni pairs that are opposed: half at 4.01 Å and all at 5.66 Å, −90; this order (2/3 at 4.01 Å and 1/3 at 5.66 Å), −90; half at 4.01 Å and 2/3 at 5.66 Å, −83; 2/3 at 4.01 Å and none at 5.66 Å, −79; parallel, 0. With each relaxed and with the full k-points, this state lies 93 meV per Ni below parallel spins. The order that is lowest in the list ends 1.4 meV per Ni above this one. The list leaves out further states, from −56 up. In the list, the states at −79 and 0 are metals.", "This order strains the crystal by up to 0.3% and shifts atoms by up to 0.01 Å, which is averaged out in the structure above. Before that averaging, Ni has 6 S at 2.36 to 2.40 Å.", "Band gap (r²SCAN+D3): 0.54 eV, indirect. The least direct gap is 0.89 eV. That is in the zone of the magnetic cell, which is twice as large as the crystal's primitive cell and folds its bands."]}, "run_times": {"this_calculation": ["r²SCAN+D3 single point, 5 runs (12 atoms): from 14 s (250 k-points, light settings) to 2.2 min (54 k-points, spin-polarised) on 4 vCPUs (Intel Xeon), summing to 5.4 min.", "r²SCAN+D3 single point, 11 runs (spin-polarised): from 8 s (24 atoms, 5×5×5 k-mesh, light settings) to 3.2 min (24 atoms, 216 k-points) on 16 vCPUs, summing to 8.3 min.", "r²SCAN+D3 relaxation, 4 runs (spin-polarised): from 80 s (12 atoms, 250 k-points, 5 steps) to 2.7 min (24 atoms, 48 k-points, 6 steps) on 16 vCPUs (Intel Xeon), summing to 7.5 min.", "r²SCAN+D3 single point with band energies, 2 runs (24 atoms, 216 k-points, spin-polarised): 2.2 min (bands at 96 k-points) and 4.4 min (bands at 43 k-points) on 16 vCPUs (Intel Xeon).", "s-dftd3, D3 dispersion energies at several volumes (12 atoms): 1 s on 4 vCPUs (AMD EPYC).", "Together these used 6.3 vCPU-hours."]}}